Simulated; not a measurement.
{"formula": "RaMg2H6", "space_group": "P4/mmm", "property": "spin–orbit splittings at the band edges", "method": {"name": "r²SCAN with spin–orbit coupling", "program": "dft", "known_error": "In our tests on 11 semiconductors with no atom heavier than tellurium, r²SCAN's split-off energies were typically 5% under the measured ones (in Carrier and Wei, arXiv:cond-mat/0403409), while its gaps are usually too narrow, and its spin splittings have had only one test against measurement (Sakano et al., arXiv:1205.3005)."}, "notes": ["The bands, and so the gap, were made self-consistent with spin–orbit coupling, with no atom moved.", "The crystal has an inversion, which with time reversal keeps every level twofold, so no band's spins are split.", "The remaining notes are on the crystal's structure and ground state.", "Nearly all the compounds of Ra from which the hull is built are copies of like elements' compounds, so a missing competing phase is likelier than usual.", "The gap in r²SCAN is typically 20 to 30% too narrow, by our tests."], "values": {"r²SCAN_gap_without_the_coupling_eV": 2.91, "r²SCAN_gap_with_the_coupling_eV": 2.92, "valence_top_at": "Γ", "conduction_bottom_at": "M", "valence_spin_splitting_meV": 0, "valence_spin_splitting_coefficient_α_eV_Å": 0, "conduction_spin_splitting_meV": 0, "conduction_spin_splitting_coefficient_α_eV_Å": 0}, "structure": {"cell": {"a": 3.929, "c": 8.461}, "sites": [["Ra", "1a", 0, 0, 0], ["Mg", "2h", 0.5, 0.5, 0.2878], ["H", "1c", 0.5, 0.5, 0], ["H", "1d", 0.5, 0.5, 0.5], ["H", "4i", 0, 0.5, 0.2324]], "relaxed_in": "r²SCAN", "starting_structure": "a guess, made by putting other elements into another crystal's structure, with its cell estimated from like compounds, by learned potentials and a fit to DFT's volumes"}, "ground_state": {"method": "r²SCAN", "program": "dft", "energy_above_hull_meV_per_atom": 53, "magnetic_order": "none"}, "notes_on_the_results": {"notes": ["Without the coupling, neither edge is a threefold level that lies clear of the other bands, so no split-off energy is given."]}, "run_times": {"this_property": ["r²SCAN+SOC single point with band energies (9 atoms, 64 k-points, with a search for the band edges over many further k-points): 27 s on 16 vCPUs (Intel Xeon)."]}}